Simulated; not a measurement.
{"fragment": "SiH3SiHSiH3", "formula": "Si3H7", "covered_by": "Si*, 18 in the cell, or 11.8 a nm²", "face": "TaSi₂(10-12)", "about": "Part of a network of reactions for the thermal atomic layer deposition of TaSi2 on itself. The slab was cut from the crystal at rev-vdW-DF2's lattice (a = 4.800, c = 6.586 Å), and is 7.6 Å thick, with its lowest 52% of atoms held and Si outermost. In rev-vdW-DF2 it had the lowest surface energy of 24 endings of 6 low-index faces that aren't polar, each in its smallest cell, at chemical potentials midway between those of the film's equilibria with its two neighbouring solids. In rev-vdW-DF2's tests of this slab with Cl, CO and an adatom, a finer k-mesh than the energies' moved an energy of adsorption by up to 0.009 eV (0.6%), a wider cell (where the site was the same) by 0.01 eV (0.7%), and more held layers by 0.06 eV (3.8%), where the percentages are of those energies' mean size.", "method": "Plane-wave PAW DFT in our DFT code. rev-vdW-DF2 made the structures and vibrations, from starts that learned potentials proposed, and r²SCAN+rVV10, optB88-vdW and RPBE are single points on those structures. optB88-vdW is close kin to rev-vdW-DF2, so their agreement shows little. RPBE has no dispersion, so it binds large fragments too weakly, to the slab and to each other. A star marks what is adsorbed. Energies are electronic, with no zero-point energy unless they say so. PET-MAD ran with D3 dispersion. The slab is Ta27Si60, with its lowest 45 atoms held, in a cell of 1.53 nm² by 27.5 Å, with a dipole correction. Its k-mesh is 2×2 shifted for structures and 3×3 shifted for energies, which are extrapolated from a Gaussian smearing of 0.2 eV. Each energy had a search for lower electronic states. rev-vdW-DF2's also tested for a magnet, and the other methods have spin only where it found one. In a bond or a structure the slab's atoms are marked (s) and the layer's (l), and z is from the slab's highest atom under the layer alone. Atoms count as bonded within 1.22 times the sum of their covalent radii plus 0.1 Å, and hollows of different stacking aren't told apart. Wavenumbers are with the slab held still, so by the reduced mass the stretch of a bond to one of its atoms is too low, by up to about half where that atom is much the lighter. The layer is held still too, so the stretch of a heavy atom's bond to one of its light atoms can be several times too low. The layer serves as the surface. Its atoms stay near their places in the lowest arrangement found in which all touch the slab, and none of the slab's moves by over about 1.8 Å. Each energy is taken against that layer alone. Whatever the equation names is added to the whole layer. Whether such a layer would form, or last at a process's temperature, isn't tested here.", "the_layer_alone_in_rev-vdW-DF2": {"copies_by_their_bonds": {"Si to 1 Si and 1 Ta": 5, "Si to 3 Si and 1 Ta": 4, "Si to 2 Si and 2 Ta": 4, "Si to 1 Si": 2, "Si to 4 Si and 2 Ta": 1, "Si to 1 Si and 2 Ta": 1, "no bond to the slab": 1}, "contacts_of_bonding_length_between_copies": {"Si–Si": 20}, "it_rebuilds_the_face": "It moves atoms of the slab by up to about 1.6 Å."}, "known_errors": ["Against 9 binding energies of H, O and small molecules on Ru, Rh and Ir, derived from measurements, the mean absolute error was 0.33 eV (29% of the mean size) in rev-vdW-DF2, 0.49 (43%) in r²SCAN+rVV10, 0.33 (29%) in optB88-vdW and 0.29 (25%) in RPBE. In rev-vdW-DF2, all of them were too strong. RPBE's error is mostly that of NH₃ and two alkanes, which it binds too weakly or not at all. In rev-vdW-DF2, 7 differences between them of over 0.2 eV (0.61 on average) were 25% off, and 100% had the right sign. So rev-vdW-DF2 missed our pass mark (0.2 eV and 25%, with differences under 50% off and 85% right in sign). Trends between faces are barely tested. No measured case had a halogen, a precursor or a large ligand, or was on Mo or a compound.", "That check is of clean faces. Among spectators only two values were checked, water's binding among O on Ru and CO's barrier to burning among O on Rh (with 0.44 of a layer, against the measured 0.5), and the mean absolute error was 0.18 eV (20% of the mean size) in rev-vdW-DF2, 0.33 (37%) in r²SCAN+rVV10, 0.18 (21%) in optB88-vdW and 0.27 (30%) in RPBE. These are too few for a pass.", "A lower arrangement may exist. A fragment that is no step's reactant has seldom had such a start.", "Of 161 random states and tops on covered faces, a search twice as long from another seed found one lower by over 0.1 eV for 29 (18%), by 1.12 eV at most, and only a higher one for 25. It found one for 1 of the 2 that had none.", "In 14 random cases with no spin in the narrower cells, VASP's r²SCAN+rVV10 gave the saddles' heights over their two ends within 0.008 eV of this program's on average (1.0% of their mean size), and 0.04 eV at worst."], "search": "The learned potential PET-MAD relaxed 112 starts, and then 64 changes to the lowest. Another learned potential relaxed the lowest again, with more starts. DFT relaxed 5 of the proposed structures.", "reaction": "3 SiH4(g) → SiH3SiHSiH3* + 2.5 H2(g)", "its_energy_eV": {"covered": {"rev-vdW-DF2": -1.1, "r²SCAN+rVV10": -1.2, "optB88-vdW": -1.14, "RPBE": -0.26, "range": "0.94 eV, 102% of their mean size (0.10 eV without RPBE)", "signs": "agree"}, "clean": {"rev-vdW-DF2": -1.43, "r²SCAN+rVV10": -1.47, "optB88-vdW": -1.21, "RPBE": -0.2}}, "rise_from_the_clean_face_eV": {"rev-vdW-DF2": 0.33, "r²SCAN+rVV10": 0.27, "optB88-vdW": 0.07, "RPBE": -0.06, "range": "0.39 eV, 214% of their mean size (0.26 eV without RPBE)", "signs": "differ, but only by RPBE's"}, "in_rev-vdW-DF2": {"bonded": "Si to 1 Si", "bonded_on_the_clean_face": "Si to 1 Si and 2 Ta; H to 1 Ta; Si to 1 Si and 1 Ta", "bonds_to_the_slab_Å": {"Si5–Si(l)": [2.35]}, "own_bonds_Å": {"Si1–H2": 1.5, "Si1–H3": 1.49, "Si1–H4": 1.5, "Si1–Si5": 2.35, "Si5–H6": 1.5, "Si5–Si7": 2.36, "Si7–H8": 1.5, "Si7–H9": 1.5, "Si7–H10": 1.49}, "bader_charge_e": 0.13, "bader_charges_e": {"Si1": 1.97, "Si5": 0.66, "Si7": 2.0}, "work_function_eV": {"the_layer_alone": 4.92, "with_it": 4.64}, "wavenumbers_cm-1": "33 46 51 76 91 105 123 179 251 383 419 432 490 494 538 639 667 821 847 894 901 907 911 2105 2128 2131 2141 2144 2153 2158", "structure_Å": "Si1 0.00 0.00 3.90; H2 0.01 1.19 3.00; H3 -0.06 0.47 5.32; H4 -1.22 -0.81 3.60; Si5 1.92 -1.30 3.52; H6 1.93 -2.43 4.51; Si7 3.95 -0.12 3.72; H8 4.37 -0.16 5.15; H9 5.01 -0.75 2.88; H10 3.76 1.31 3.31; Si(l) 1.62 -2.31 1.42"}, "doubts": ["Some of these results are doubtful; see the notes after them."], "notes_on_the_results": {"doubts": ["In rev-vdW-DF2 1 of 5 starts of SiH3SiHSiH3* on the clean face didn't stay as they were. The lowest of those became SiH3SiH* + SiH3*, 0.28 eV below the given state, which may be short-lived."]}, "run_times": ["a search for a fragment's layers with the learned potential PET-MAD (120 atoms): 3,167 s on 16 vCPUs (AMD EPYC).", "anneals by molecular dynamics, and relaxations with a learned potential, and not DFT (105 atoms): 94 s on one shared H100.", "relaxations with a learned potential, and not DFT, 2 runs (105 to 115 atoms): 2 to 15 s each on one shared H100.", "rev-vdW-DF2 relaxation of a slab in our DFT code, 10 runs (105 to 115 atoms): 73 to 470 s each on 16 vCPUs (AMD EPYC, Intel Xeon).", "rev-vdW-DF2 single point on a slab in our DFT code, with a search for lower electronic states, 4 runs (105 to 115 atoms): 32 to 511 s each on 16 vCPUs (AMD EPYC, Intel Xeon).", "a search for a fragment's poses with the learned potential PET-MAD (115 atoms): 554 s on 16 vCPUs (AMD EPYC).", "r²SCAN+rVV10 single point on a slab in our DFT code, with a search for lower electronic states, 2 runs (105 to 115 atoms): 215 to 628 s each on 16 vCPUs (AMD EPYC, Intel Xeon).", "optB88-vdW single point on a slab in our DFT code, with a search for lower electronic states, 2 runs (105 to 115 atoms): 74 to 106 s each on 16 vCPUs (AMD EPYC).", "RPBE single point on a slab in our DFT code, with a search for lower electronic states, 2 runs (105 to 115 atoms): 79 to 176 s each on 16 vCPUs (AMD EPYC, Intel Xeon).", "rev-vdW-DF2 force constants of an adsorbate by finite differences in our DFT code, 2 runs (115 atoms): 517 to 2,205 s each on 16 vCPUs (AMD EPYC, Intel Xeon)."]}